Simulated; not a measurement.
{"formula": "IrPSe", "space_group": "Pca2_1", "property": "spin–orbit splittings at the band edges", "method": {"name": "r²SCAN with spin–orbit coupling", "program": "dft", "known_error": "In our tests on 11 semiconductors with no atom heavier than tellurium, r²SCAN's split-off energies were typically 5% under the measured ones (in Carrier and Wei, arXiv:cond-mat/0403409), while its gaps are usually too narrow, and its spin splittings have had only one test against measurement (Sakano et al., arXiv:1205.3005)."}, "notes": ["The bands, and so the gap, were made self-consistent with spin–orbit coupling, with no atom moved.", "Coordinates of k are in the reciprocal axes of the conventional cell.", "The remaining notes are on the crystal's structure and ground state.", "The gap in r²SCAN is typically 20 to 30% too narrow, by our tests."], "structure": {"cell": {"a": 5.826, "b": 5.873, "c": 5.805}, "sites": [["Ir", "4a", 0.0155, 0.2309, 0], ["P", "4a", 0.1163, 0.1258, 0.3775], ["Se", "4a", 0.1135, 0.6405, 0.1059]], "relaxed_in": "r²SCAN", "starting_structure": "a calculated one from the Open Quantum Materials Database"}, "values": {"r²SCAN_gap_without_the_coupling_eV": 1.57, "r²SCAN_gap_with_the_coupling_eV": 1.48, "valence_top_at": "near k = (0.41, 0.5, 0)", "conduction_bottom_at": "near k = (0, 0.02, 0)", "valence_spin_splitting_meV": 99, "conduction_spin_splitting_meV": 8, "conduction_spin_splitting_coefficient_α_eV_Å": 0.18}, "ground_state": {"method": "r²SCAN", "program": "dft", "energy_above_hull_meV_per_atom": 0, "magnetic_order": "none"}, "notes_on_the_results": {"notes": ["Without the coupling, neither edge is a threefold level that lies clear of the other bands, so no split-off energy is given.", "Spins at the valence edge: the band's two branches lie 99 meV apart. The edge lies 0.101 Å⁻¹ from the zone-boundary point k = (0.5, 0.5, 0), where time reversal makes them meet, and 82 meV higher than the band there. The mean of the two branches is higher at the edge too, and without the coupling the edge already lies 0.11 Å⁻¹ from that point. So it has been moved by something besides the splitting, and no linear coefficient describes it. Close to that point the band's branches part by 2αk, with α of 1.41 eV Å along [1 0 0] and next to nothing across it, which doesn't count as the edge's.", "Spins at the conduction edge: the band's two branches lie 7.8 meV apart. The edge lies 0.022 Å⁻¹ from Γ, where time reversal makes them meet, and 1.4 meV lower than the band there. Near Γ they part by 2αk, with a linear coefficient α of 0.18 eV Å across [0 0 1] and next to nothing along it. The spins circle round the point at right angles to k, in Rashba's pattern. Their component along any one axis makes up at most 55% of their squared length, with each direction of k weighted by its splitting squared. Rashba's pattern makes up 100% of the spins' squared length, with the same weights."]}, "run_times": {"this_property": ["r²SCAN+SOC single point with band energies (12 atoms, 54 k-points, with a search for the band edges over many further k-points): 53 s on 16 vCPUs (AMD EPYC)."]}}